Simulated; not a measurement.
{"title": "HF breaking its H–F bond, on bare Co(0001)", "sort": "an etchant's dissociation", "process": "chemical etching, by neutral molecules or atoms in a vacuum, with no ions, light or solvent", "equation": "the surface + HF(g) → F (on 3 Co) + H (on 3 Co)", "notation": "A star marks an atom that is bound to the rest of the solid, a dot a dangling bond, and (g) one molecule or atom in the gas.", "surface": "bare Co(0001).", "molecules": ["HF, hydrogen fluoride"], "series": [{"series": "A molecule breaks one of its bonds on a bare surface (the surface: bare Co(0001))", "what_changes": "the etchant", "here": "HF"}, {"series": "A molecule breaks one of its bonds on a bare surface (the etchant: HF)", "what_changes": "the surface and its site", "here": "bare Co(0001)"}], "method": {"slab": "The slab was cut from the bulk crystal, with 4 atomic layers. The lowest 2 are held at the bulk's places. For this record DFT relaxed all but the 32 held atoms of the slab's 64 (Co₆₄), in a periodic cell of 9.85 by 9.85 Å at 120° (0.84 nm²) that is 22.5 Å high.", "dft": "Plane-wave PAW DFT, with a cutoff of 570 eV (around which the plane waves fade out), a 3×3 mesh of k-points shifted from Γ by 0.5 and 0.5 of a step, Gaussian smearing of 0.2 eV and a dipole correction. Each gas is one molecule in a box, at the same cutoff. Structures were converged on r²SCAN+rVV10's own forces, to 0.03 eV/Å unless a doubt says otherwise, by our optimiser, in which a learned potential only chooses the next point. Each energy is then a single point with a search for lower electronic states, magnetic ones included. That search keeps the metal's magnetic order.", "search": "Paths were searched with the potential PET-MAD (PET-MAD-S 1.6, learned from r²SCAN without spin), with D3(BJ) added. From 1 choice of reacting atoms it relaxed 97 poses with the bonds half made, tried to climb from 3 of them to saddles, and drove the bonds from 10 other starts, and found 13 paths, repeats included. 3 of the lowest paths were then tried in DFT. The record gives one that runs downhill from the gas if there is one, and otherwise the lowest, preferring those without side reactions. Each saddle has a negative curvature in DFT, and was followed down on both sides. A lower path, or another reaction altogether, may exist. Any barrier between the gas and the path's start wasn't searched for in DFT. Beside those counts, a second search from 23 new starts, with another learned potential, offered DFT one further path. The lowest product was sought from poses of the whole gas, and then by 371 relaxations in another learned potential, with the fragments set down at random sites or as in like cases' products. DFT relaxed 3 of the forms that those searches gave. The times that are listed leave out those searches' runs on the potentials.", "zero_point_terms": "They are harmonic, from the vibrations of 4 atoms at and around the reacting bonds, with all the others held."}, "known_errors": ["This sort of step hasn't been checked against measurements. Where 17 saddles from the same search were set against experiments, mostly for small molecules on silicon and metals, r²SCAN+rVV10's energy from the gas was off by 0.38 eV on average (70% of their mean size), and too low in 16. In a related check of 14 measured bonds of H, O, Cl and I atoms to metals, r²SCAN+rVV10 overbound by a mean 12% (28% in the four with a halogen), where RPBE erred by 5%.", "In a random 44 steps with a whole barrier, a harder search from another seed moved that by a mean 0.04 eV (3%), and lowered no highest saddle by over 0.05 eV, but in two it found only a barrier 0.3 or 0.5 eV (5 or 48%) higher. Of eight with a partial or stray path, it lowered one by 1.05 eV (75% of those barriers' mean). Of 11 with no barrier, it gave a saddle in one. ", "Energies are electronic ones, extrapolated to no smearing, with no zero-point, thermal or entropy terms and no spin–orbit coupling. They hold for this slab and coverage, and the slab's size wasn't varied for this case."], "reacting_bonds": {"mechanism_searched": "One H–F bond parts. The halves were drawn towards open atoms of the surface, but are free to end anywhere, or to part further.", "site_and_mechanism": "with F drawn to Co and H to Co", "bonds_to_break": ["F65–H66"], "pairs_that_the_search_drew_together": ["Co49–F65", "Co50–H66"]}, "outcome": "One saddle was found on the path. The lowest product found is another form of F (on 3 Co) + H (on 3 Co).", "values": [{"quantity": "barrier", "definition": "The energy of the saddle less that of the path's start.", "eV": {"r²SCAN+rVV10": 0.52, "rev-vdW-DF2": 0.47, "RPBE": 0.61}, "agreement": "The slab's 2 methods with dispersion span 0.05 eV, or 10% of r²SCAN+rVV10's value.", "zero_point_term_to_add_eV": {"r²SCAN+rVV10": -0.15}}, {"quantity": "saddle's energy from the gas", "definition": "The energy of the saddle less that of the reactants apart. It's negative where the saddle lies below the gas's level.", "eV": {"r²SCAN+rVV10": 0.27, "rev-vdW-DF2": 0.32, "RPBE": 0.7}, "zero_point_term_to_add_eV": {"r²SCAN+rVV10": -0.12}}, {"quantity": "reverse barrier", "definition": "The energy of the saddle less that of the path's end.", "eV": {"r²SCAN+rVV10": 1.59, "rev-vdW-DF2": 1.19, "RPBE": 1.11}, "agreement": "The slab's 2 methods with dispersion span 0.40 eV, or 25% of r²SCAN+rVV10's value.", "zero_point_term_to_add_eV": {"r²SCAN+rVV10": -0.1}}, {"quantity": "largest rise", "definition": "Each method's own largest rise from one state to a later one, between the reactants and the products, among the states that it calculated. In r²SCAN+rVV10 it's from the path's start to the saddle.", "eV": {"r²SCAN+rVV10": 0.52, "rev-vdW-DF2": 0.47, "RPBE": 0.7}, "agreement": "The slab's 2 methods with dispersion span 0.05 eV, or 10% of r²SCAN+rVV10's value.", "zero_point_term_to_add_eV": {"r²SCAN+rVV10": -0.15}}, {"quantity": "adsorption energy", "definition": "The energy of the path's start less that of the reactants apart. It's negative where the gas binds, before it reacts. Only places near the reacting sites were searched.", "eV": {"r²SCAN+rVV10": -0.24, "rev-vdW-DF2": -0.15, "RPBE": 0.09}, "zero_point_term_to_add_eV": {"r²SCAN+rVV10": 0.03}}, {"quantity": "reaction energy", "definition": "The energy of the path's end less that of the reactants apart. It's negative where the step releases energy. The product is the minimum in which this path ends, and may not be the lowest.", "eV": {"r²SCAN+rVV10": -1.31, "rev-vdW-DF2": -0.87, "RPBE": -0.41}, "zero_point_term_to_add_eV": {"r²SCAN+rVV10": -0.03}}, {"quantity": "reaction energy to the lowest product found", "definition": "The energy of the same bond's splitting, to the lowest product of a separate search over sites and conformers, which a learned potential proposed and DFT relaxed. No path to that product was calculated. This case's series take this value. In it F65 is bonded to Co52, Co64 and Co49; H66 is bonded to Co50, Co61 and Co49.", "eV": {"r²SCAN+rVV10": -1.5, "rev-vdW-DF2": -0.92, "RPBE": -0.44}}], "rate_constants": {"about": "log₁₀ of rates in s⁻¹ over one saddle at one site, by harmonic transition-state theory. Each takes its method's energies, and r²SCAN+rVV10's quantum vibrations of the atoms that the zero-point terms cover, with those under 50 cm⁻¹ raised to that. The spread is that of the methods with dispersion. It isn't the whole error, since tunnelling, other paths, anharmonic motion and the other atoms' entropy are left out. None is given where a barrier is too low for the theory, or from a molecule that the method binds by under 3kT. They haven't been checked against measurements, and aren't rates of growth or etching.", "tables": [{"of": "From the gas over the saddle. It's for a free site and an ideal gas at 1 Torr, and holds while adsorbed molecules mostly desorb again. None is given where they would mostly fill the site.", "rates": [{"celsius": 25, "log10_per_second": {"r²SCAN+rVV10": 0.9, "rev-vdW-DF2": 0.2, "RPBE": -6.2}, "spread_in_decades": 0.7}, {"celsius": 250, "log10_per_second": {"r²SCAN+rVV10": 2.1, "rev-vdW-DF2": 1.6, "RPBE": -2.0}, "spread_in_decades": 0.5}, {"celsius": 600, "log10_per_second": {"r²SCAN+rVV10": 2.8, "rev-vdW-DF2": 2.6, "RPBE": 0.4}, "spread_in_decades": 0.2}]}, {"of": "From the path's start over the saddle. The molecule can desorb instead, so this doesn't rank gases by how readily they react.", "rates": [{"celsius": 25, "log10_per_second": {"r²SCAN+rVV10": 5.8, "rev-vdW-DF2": 6.6, "RPBE": null}, "spread_in_decades": 0.8}, {"celsius": 250, "log10_per_second": {"r²SCAN+rVV10": 8.4, "rev-vdW-DF2": null, "RPBE": null}}]}, {"of": "Backwards from the path's end over the saddle.", "rates": [{"celsius": 25, "log10_per_second": {"r²SCAN+rVV10": -11.9, "rev-vdW-DF2": -5.2, "RPBE": -3.9}, "spread_in_decades": 6.7}, {"celsius": 250, "log10_per_second": {"r²SCAN+rVV10": -0.8, "rev-vdW-DF2": 3.0, "RPBE": 3.8}, "spread_in_decades": 3.8}, {"celsius": 600, "log10_per_second": {"r²SCAN+rVV10": 5.2, "rev-vdW-DF2": 7.5, "RPBE": 8.0}, "spread_in_decades": 2.3}]}]}, "states": {"about": "All of these are r²SCAN+rVV10's, unless a key names another method. An atom's number is its place in the cell, and a bonded neighbour is any atom within about 1.3 times the sum of the covalent radii, which at a saddle can be a mere contact. Energies count from the surface before the step, with any arriving gas far away. An imaginary wavenumber is from DFT's curvature along a direction that the optimiser's model gave, so its size is a lower limit. Stiff vibrations are the harmonic ones above 1300 cm⁻¹, of the atoms around the reacting bonds alone. Atoms' moments are Hirshfeld's. Where a molecule has no bound empty level, its LUMO is a state of its box. A d band's centre is taken from 10 eV below the Fermi level to 5 eV above. The dipole is the whole cell's, and is positive where its positive end is on top.", "in_order": [{"state": "the surface before the step", "is": "a minimum", "bonded_neighbours_Å": {"Co49": "9 Co at 2.39 to 2.46", "Co50": "9 Co at 2.39 to 2.46"}, "bader_charges_e": {"Co49": -0.02, "Co50": -0.02}, "moments_muB": {"cell": 114.56, "Co49": 1.8, "Co50": 1.8}, "work_function_eV": 5.11, "d_band_centres_from_the_fermi_level_eV": {"Co49": -1.72, "Co50": -1.72}, "cell's_moment_by_method_muB": {"r²SCAN+rVV10": 114.6, "rev-vdW-DF2": 106.6, "RPBE": 107.5}, "dipole_e_Å": 0.02}, {"state": "the arriving gas", "is": "a molecule of HF", "lengths_Å": {"F65–H66": 0.92}, "stiff_vibrations_per_cm": [4095], "bonded_neighbours_Å": {"F65": "H66 0.92", "H66": "F65 0.92"}, "bader_charges_e": {"F65": -0.72, "H66": 0.72}, "homo_lumo_gap_eV": {"r²SCAN+rVV10": 9.73}}, {"state": "the path's start", "is": "a minimum", "energy_eV": -0.24, "lengths_Å": {"F65–H66": 0.94, "Co49–F65": 2.47, "Co50–H66": 2.84}, "stiff_vibrations_per_cm": [3761], "bonded_neighbours_Å": {"Co49": "9 Co at 2.42 to 2.48", "Co50": "9 Co at 2.38 to 2.48", "F65": "H66 0.94", "H66": "F65 0.94"}, "bader_charges_e": {"Co49": 0.09, "Co50": -0.07, "F65": -0.76, "H66": 0.7, "sum over the atoms from the gas": -0.05}, "moments_muB": {"cell": 114.57, "Co49": 1.82, "Co50": 1.78, "F65": -0.01, "H66": -0.02}, "work_function_eV": 5.09, "dipole_e_Å": 0.03}, {"state": "the saddle", "is": "a saddle", "energy_eV": 0.27, "lengths_Å": {"F65–H66": 1.34, "Co49–F65": 2.0, "Co50–H66": 1.86}, "imaginary_wavenumber_per_cm": 1053, "bonded_neighbours_Å": {"Co49": "F65 2.00, 9 Co at 2.45 to 2.52", "Co50": "9 Co at 2.38 to 2.52", "F65": "Co49 2.00", "H66": "none"}, "bader_charges_e": {"Co49": 0.26, "Co50": 0.03, "F65": -0.66, "H66": 0.08, "sum over the atoms from the gas": -0.58}, "moments_muB": {"cell": 114.6, "Co49": 1.84, "Co50": 1.74, "F65": -0.03, "H66": -0.04}, "work_function_eV": 5.52, "dipole_e_Å": -0.17}, {"state": "the path's end", "is": "a minimum", "energy_eV": -1.31, "lengths_Å": {"F65–H66": 3.02, "Co49–F65": 2.08, "Co50–H66": 1.75}, "bonded_neighbours_Å": {"Co49": "H66 1.77, F65 2.08, 9 Co at 2.45 to 2.52", "Co50": "H66 1.75, 9 Co at 2.42 to 2.48", "F65": "Co52 2.02, Co53 2.02, Co49 2.08", "H66": "Co61 1.75, Co50 1.75, Co49 1.77"}, "bader_charges_e": {"Co49": 0.28, "Co50": 0.08, "F65": -0.71, "H66": -0.35, "sum over the atoms from the gas": -1.06}, "moments_muB": {"cell": 115.41, "Co49": 1.85, "Co50": 1.78, "F65": 0.1, "H66": 0.0}, "work_function_eV": 5.21, "dipole_e_Å": -0.02, "other_bonds_since_the_reactants": "Co49–H66, Co52–F65, Co53–F65 and Co61–H66 formed"}]}, "structures": {"about": "Positions in Å of the reacting groups and the atoms that hold them, with the vacuum along +z. The minima and saddles are r²SCAN+rVV10's. The slab is periodic in its plane, so two bonded atoms may be printed a cell apart.", "the path's start": "Co49 1.23 0.71 12.04; Co50 -0.01 2.86 11.97; Co52 2.46 -1.43 11.98; Co53 3.70 0.71 11.98; Co61 -1.25 0.72 11.97; F65 1.07 0.80 14.50; H66 0.29 1.27 14.31", "the saddle": "Co49 1.25 0.70 12.09; Co50 -0.04 2.86 12.00; Co52 2.47 -1.43 11.97; Co53 3.70 0.71 11.97; Co61 -1.26 0.74 12.00; F65 0.87 0.92 14.04; H66 -0.04 1.44 13.21", "the path's end": "Co49 1.22 0.72 12.12; Co50 0.00 2.84 12.02; Co52 2.46 -1.43 12.09; Co53 3.70 0.72 12.09; Co61 -1.23 0.71 12.02; F65 2.52 -0.03 13.55; H66 -0.06 1.46 13.08"}, "run_times": ["search for the step's paths with the learned potential PET-MAD and D3(BJ) (66 atoms): 288 s on 16 vCPUs (Intel Xeon).", "starts for a second search with the learned potential PET-MAD and D3(BJ) (66 atoms): 125 s on 8 vCPUs (AMD EPYC).", "searches for saddles and their ends with a learned potential, and not DFT (66 atoms): 12 s on one shared H100.", "single points on a second search's paths with the learned potential PET-MAD and D3(BJ) (66 atoms): 36 s on 4 vCPUs (Intel Xeon).", "r²SCAN+rVV10 relaxation, with the learned potential PET-OMat choosing the steps (64 atoms): 376 s on 16 vCPUs (AMD EPYC).", "r²SCAN+rVV10 single point, with a search for lower electronic states, 9 runs (64 to 66 atoms): 263 to 670 s each on 16 vCPUs (AMD EPYC, AMD EPYC 9755, Intel Xeon, Intel Xeon 6975P-C).", "r²SCAN+rVV10 relaxation of a molecule in the DFT code, with the learned potential PET-MAD choosing the steps (2 atoms): 11 s on 8 vCPUs (AMD EPYC).", "r²SCAN+rVV10 single point of a molecule in the DFT code, with a search for lower electronic states (2 atoms): 17 s on 8 vCPUs (AMD EPYC).", "r²SCAN+rVV10 search for saddles and their ends in the DFT code, with the learned potential PET-MAD choosing the steps (66 atoms): 4,622 s on 16 vCPUs (Intel Xeon).", "r²SCAN+rVV10 relaxation, with the learned potential PET-MAD choosing the steps, 5 runs (66 atoms): 622 to 973 s each on 16 vCPUs (AMD EPYC, AMD EPYC 9755, Intel Xeon, Intel Xeon 6975P-C).", "rev-vdW-DF2 single point, with a search for lower electronic states, 2 runs (64 to 66 atoms): 236 to 251 s each on 16 vCPUs (AMD EPYC 9755, Intel Xeon).", "RPBE single point, with a search for lower electronic states, 2 runs (64 to 66 atoms): 192 to 247 s each on 16 vCPUs (Intel Xeon, Intel Xeon 6975P-C).", "rev-vdW-DF2 single point of a molecule in the DFT code, with a search for lower electronic states (2 atoms): 9 s on 8 vCPUs (AMD EPYC).", "RPBE single point of a molecule in the DFT code, with a search for lower electronic states (2 atoms): 6 s on 8 vCPUs (AMD EPYC).", "rev-vdW-DF2 single points on 3 structures in the DFT code, with a search for lower electronic states (66 atoms): 626 s on 16 vCPUs (Intel Xeon).", "RPBE single points on 3 structures in the DFT code, with a search for lower electronic states (66 atoms): 561 s on 16 vCPUs (Intel Xeon).", "r²SCAN+rVV10 force constants by finite differences in the DFT code, 4 runs (64 to 66 atoms): 1,319 to 3,646 s each on 16 vCPUs (AMD EPYC, AMD EPYC 9755, Intel Xeon).", "r²SCAN+rVV10 force constants by finite differences in the DFT code (2 atoms): 25 s on 8 vCPUs (AMD EPYC)."]}